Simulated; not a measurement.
{"material": "amorphous As₃₆Ge₃₂Se₃₂", "family": "selector and phase-change alloys", "design": {"base": "As", "second": "Ge", "second_percent": 32, "third": "Se", "third_percent": 32, "fourth": null, "fourth_percent": 0}, "nominal_atomic_percent": {"As": 36.0, "Ge": 32.0, "Se": 32.0}, "method": "One cell of this glass, which learned potentials quenched from the melt and DFT then relaxed. One cell's values scatter about the glass's. The melts were cooled under a load, which was chosen to bring six trial glasses near their measured densities. So fast a quench leaves more disorder than a real glass has, and the composition may really crystallise or unmix. VASP then calculated the cells in r²SCAN+rVV10 at one k-point, without spin. A cell counts as relaxed if no force is over 0.15 eV/Å. A learned potential proposes how the ions follow a strain or a field, and directions in which it slides are pinned. That can leave one cell's modulus a fifth too high. The moduli are Voigt's averages, an upper bound. Neighbours are counted within 0.4 Å of the sum of their covalent radii but not across four-membered rings, and their means are over the atoms. The mean bond length averages each kind of bond's median. The formation energy is from the elements' crystals and molecules, whose runs had their own cutoff and k-meshes, with no correction. The electrons' responses are plain r²SCAN's. The spectrum is of independent electrons on a finer mesh, with the empty bands raised by HSE06's shift. Tauc's line is fitted where α is 100,000 to 400,000 per cm. The index is at 1550 nm, from that spectrum alone. The index leaves out the defects' absorption, below the Tauc gap or under 0.25 eV in r²SCAN. A nearly gapless cell's index can be a fifth from the others'.", "check_against_measurements": {"summary": "Against measurements on chalcogenide films and glasses, this method's mean error, and its root-mean-square error in a change, were: density 3% low and 4% (32 cases, and 1 with no value); Young's modulus 14% low and 20% (32 cases); index 7% high and 11% (18 cases); dielectric constant κ 4% high and 24% (8 cases, and 2 with no value); Tauc gap 22% low and 29% (27 cases). Over amorphous materials of all sorts, they were 1% high and 2% for 50 bond lengths, and 1% high and 13% for 53 coordination numbers. Between like materials the Tauc gap did no better than predicting no change. There were too few cases to judge dielectric constant κ. No formation energy or thermal conductivity was compared.", "properties": {"density": {"bar": "met", "least_change_taken_as_resolved": "10%"}, "Young's modulus": {"bar": "missed, with an error in a change of 20%, against a bar of 13% and 44% for predicting no change", "least_change_taken_as_resolved": "22%"}, "refractive index": {"bar": "missed, with an error in a change of 11%, against a bar of 3.5% and 22% for predicting no change", "least_change_taken_as_resolved": "13%"}, "mean bond length": {"bar": "missed, with an error in a change of 2.7% among films, against a bar of 2% and 22% for predicting no change", "least_change_taken_as_resolved": "4%"}, "mean coordination number": {"bar": "missed, with an error in a change of 13% (15% among films), against a bar of 10% and 69% for predicting no change", "least_change_taken_as_resolved": "17%"}}, "failed": {"Tauc gap, between like materials": "an error in a change of 29%, against a bar of 9% and 24% for predicting no change"}}, "atoms_in_the_cell": {"As": 36, "Ge": 32, "Se": 32}, "density_g_per_cm3": 4.673, "youngs_modulus_gpa": 30.2, "mean_coordination": 3.0, "mean_bond_length_angstrom": 2.447, "formation_energy_ev_per_atom": -0.036, "bulk_modulus_gpa": 19.894, "shear_modulus_gpa": 12.109, "failures": [], "structure_from_the_learned_potential": {"cubic_cell_side_angstrom": 13.899, "positions_angstrom": {"As": [[9.099, 0.952, 4.912], [0.848, 9.302, 6.372], [9.893, 6.169, 11.814], [4.172, 5.623, 6.934], [1.641, 2.325, 11.2], [10.449, 2.88, 8.12], [6.647, 12.776, 6.971], [11.448, 7.236, 10.156], [0.342, 10.767, 9.717], [8.697, 5.792, 1.803], [11.541, 5.246, 13.449], [7.06, 4.016, 4.77], [13.461, 7.619, 11.495], [9.728, 8.052, 1.608], [6.932, 6.153, 3.55], [3.475, 3.587, 5.736], [12.03, 9.739, 5.038], [12.506, 8.442, 7.107], [7.726, 5.124, 13.561], [2.412, 2.648, 8.89], [12.151, 10.62, 8.276], [10.621, 0.724, 13.397], [2.017, 9.412, 8.526], [10.262, 12.955, 1.331], [13.382, 11.446, 6.302], [5.178, 5.062, 2.158], [0.177, 0.651, 0.085], [6.352, 2.39, 7.602], [11.964, 2.43, 1.909], [9.444, 3.475, 5.11], [12.548, 13.576, 12.271], [11.335, 3.05, 10.447], [6.185, 6.786, 12.645], [11.643, 0.217, 2.996], [4.946, 13.776, 10.663], [13.712, 5.307, 12.28]], "Ge": [[1.459, 7.526, 2.238], [1.252, 7.381, 9.664], [8.385, 1.775, 8.862], [5.956, 0.233, 3.302], [4.686, 7.008, 0.735], [3.139, 4.745, 3.604], [8.743, 13.827, 12.029], [4.724, 1.958, 9.434], [12.833, 9.253, 13.324], [8.69, 13.356, 8.287], [6.71, 0.926, 5.608], [6.648, 9.228, 7.917], [1.75, 12.917, 13.138], [4.801, 12.425, 8.613], [6.631, 4.873, 7.101], [9.597, 9.648, 5.426], [7.957, 13.841, 1.667], [12.615, 5.072, 10.073], [5.771, 3.077, 0.58], [3.201, 10.224, 0.704], [9.861, 3.56, 2.692], [13.229, 1.454, 10.609], [1.01, 3.146, 6.426], [2.508, 0.021, 11.055], [1.314, 12.951, 9.123], [13.76, 2.968, 3.591], [0.719, 10.78, 12.328], [3.615, 4.799, 9.198], [6.351, 11.117, 5.117], [11.939, 7.309, 0.865], [9.57, 7.289, 7.785], [9.378, 8.251, 13.066]], "Se": [[7.188, 8.97, 12.589], [4.702, 12.132, 3.795], [13.255, 4.554, 5.243], [5.012, 9.135, 1.763], [3.124, 6.488, 10.773], [2.376, 6.587, 0.254], [13.635, 13.155, 1.987], [13.374, 0.376, 8.463], [4.431, 1.658, 2.329], [8.201, 2.361, 1.243], [5.461, 10.374, 9.615], [10.334, 13.519, 6.542], [3.55, 12.557, 0.729], [1.57, 3.755, 2.105], [5.437, 9.09, 5.884], [0.371, 5.546, 8.373], [9.055, 4.844, 8.407], [0.733, 1.221, 4.928], [9.189, 12.193, 10.288], [7.935, 2.004, 11.159], [8.311, 10.875, 3.823], [1.233, 9.884, 2.021], [9.242, 7.297, 5.291], [6.988, 13.075, 13.489], [13.171, 6.762, 2.778], [2.833, 9.647, 12.286], [10.789, 10.108, 12.435], [2.624, 7.006, 4.211], [5.472, 3.95, 10.5], [8.879, 10.176, 7.676], [2.816, 12.624, 7.288], [7.115, 7.138, 8.81]]}}, "structure_relaxed_by_dft": {"cubic_cell_side_angstrom": 13.894, "positions_angstrom": {"As": [[8.956, 1.048, 4.781], [0.905, 9.373, 6.419], [9.895, 6.245, 11.758], [4.068, 5.626, 6.996], [1.756, 2.277, 11.244], [10.703, 2.845, 8.072], [6.609, 12.937, 6.806], [11.558, 7.347, 10.231], [0.378, 10.717, 9.83], [8.657, 5.733, 1.757], [11.518, 5.4, 13.462], [7.008, 4.077, 4.861], [13.56, 7.744, 11.629], [9.644, 8.003, 1.588], [6.915, 6.158, 3.519], [3.363, 3.559, 5.845], [12.05, 9.69, 5.053], [12.593, 8.387, 7.131], [7.717, 5.05, 13.5], [2.502, 2.617, 8.923], [12.159, 10.464, 8.51], [10.657, 0.762, 13.294], [2.043, 9.377, 8.6], [10.397, 12.948, 1.168], [13.267, 11.387, 6.459], [5.142, 4.988, 2.209], [0.293, 0.732, 0.09], [6.484, 2.52, 7.646], [11.929, 2.545, 1.835], [9.415, 3.564, 5.107], [12.639, 13.626, 12.283], [11.432, 3.062, 10.425], [6.084, 6.646, 12.651], [11.611, 0.317, 2.914], [5.01, 13.742, 10.609], [13.703, 5.375, 12.334]], "Ge": [[1.356, 7.422, 2.249], [1.2, 7.36, 9.734], [8.52, 1.825, 8.81], [5.945, 0.029, 3.188], [4.633, 6.909, 0.764], [3.095, 4.705, 3.705], [8.836, 13.768, 11.895], [4.867, 2.005, 9.449], [12.344, 10.11, 0.237], [8.671, 13.405, 8.126], [6.45, 1.169, 5.387], [6.756, 9.18, 7.896], [1.722, 12.789, 13.146], [4.885, 12.431, 8.511], [6.516, 4.988, 7.174], [9.597, 9.558, 5.34], [8.001, 13.611, 1.575], [12.663, 5.143, 10.124], [5.78, 3.0, 0.584], [3.186, 10.115, 0.697], [9.771, 3.552, 2.659], [13.327, 1.477, 10.606], [0.768, 3.14, 6.53], [2.601, 13.852, 11.1], [1.376, 12.895, 9.165], [13.664, 3.037, 3.6], [0.536, 10.638, 12.495], [3.652, 4.786, 9.279], [6.367, 11.099, 5.107], [11.946, 7.565, 0.741], [9.792, 7.171, 7.734], [9.27, 8.268, 13.042]], "Se": [[7.035, 8.853, 12.504], [4.642, 11.951, 3.766], [13.142, 4.64, 5.227], [5.008, 9.042, 1.775], [3.157, 6.518, 10.783], [2.33, 6.536, 0.259], [13.72, 13.316, 2.043], [13.416, 0.328, 8.499], [4.409, 1.438, 2.145], [8.142, 2.247, 1.317], [5.589, 10.39, 9.562], [10.258, 13.629, 6.334], [3.501, 12.439, 0.799], [1.566, 3.742, 2.156], [5.503, 9.035, 5.892], [0.422, 5.523, 8.399], [9.282, 4.784, 8.325], [0.534, 1.251, 4.944], [9.286, 12.219, 10.09], [8.073, 1.999, 11.107], [8.301, 10.807, 3.749], [1.21, 9.789, 2.013], [9.356, 7.188, 5.213], [7.045, 13.076, 13.325], [13.041, 6.724, 2.696], [2.78, 9.614, 12.292], [10.533, 10.172, 12.393], [2.54, 6.979, 4.242], [5.464, 3.964, 10.676], [8.883, 10.245, 7.523], [2.828, 12.573, 7.285], [7.338, 7.123, 8.838]]}}, "run_times": ["melt and quench on a learned NEP in LAMMPS, and an anneal on PET-MAD-S 1.6, 6 runs (100 atoms): 1,118 to 1,143 s each on 4 vCPUs (AMD EPYC).", "r²SCAN+rVV10 relaxation in VASP, 6 runs (100 atoms): 440 to 1,942 s each on 16 vCPUs (AMD EPYC, Intel Xeon).", "r²SCAN response to a field in VASP, 4 runs (100 atoms): 1,127 to 3,654 s each on 16 vCPUs (AMD EPYC, Intel Xeon).", "r²SCAN+rVV10 force constants in VASP, 4 runs (100 atoms): 483 to 1,211 s each on 16 vCPUs (AMD EPYC).", "r²SCAN+rVV10 elastic constants in VASP, 6 runs (100 atoms): 707 to 1,396 s each on 16 vCPUs (AMD EPYC, Intel Xeon).", "HSE06 levels in VASP, 4 runs (100 atoms): 128 to 197 s each on 16 vCPUs (AMD EPYC).", "r²SCAN optical spectrum in VASP, 4 runs (100 atoms): 329 to 704 s each on 16 vCPUs (AMD EPYC, Intel Xeon)."]}